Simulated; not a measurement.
{"formula": "NiSe2", "space_group": "Pa-3", "property": "relaxed structure and ground state", "method": {"name": "PBE", "program": "VASP 6.6.1", "in_general": "The crystal is relaxed with density functional theory in VASP, a plane-wave PAW code, using PBE, a GGA functional, with spin. DFT starts from a learned potential's guess (PET-MAD or PET-OMat) where that lies near the starting structure, and from the starting structure too where the guess goes far. A few collinear magnetic orders are tried wherever a moment survives, and the relaxation keeps the starting symmetry unless such an order lowers it. All this is at 0 K, for perfectly ordered crystals, without zero-point energy, spin–orbit coupling, a Hubbard U or long-range dispersion forces. VASP gives the energies, forces and stresses, and our own optimiser moves the atoms and the cell, with the stress corrected for the finite cutoff."}, "structure": {"cell": {"a": 5.94}, "sites": [["Ni", "4a", 0, 0, 0], ["Se", "8c", 0.3767, 0.3767, 0.3767]], "relaxed_in": "PBE", "starting_structure": "a measured one from the Crystallography Open Database", "before_relaxation": {"space_group": "Pa-3", "cell": {"a": 5.961}, "sites": [["Ni", "4a", 0, 0, 0], ["Se", "8c", 0.38, 0.38, 0.38]]}}, "values": {"volume_Å3_per_atom": 17.47, "density_g_per_cm3": 6.87, "formation_energy_eV_per_atom": -0.232, "band_gap_eV": 0.0, "magnetic_order": "none"}, "measured": ["Measured at an unlisted temperature: a = 5.961 Å (Adachi et al., Journal of the Physical Society of Japan 26, 631, 1969; COD 1537617). The relaxed volume is 1.1% smaller. In the measured cell, the relaxed fractional coordinates put every atom within 0.04 Å of its measured place."], "notes_on_the_results": {"notes": ["Relaxed NiSe₂: space group Pa-3, 12 atoms in the primitive cell, 17.47 Å³ per atom, 6.87 g/cm³", "Neighbours: Ni has 6 Se at 2.47 Å [NiSe₆ octahedron, angles 85 to 95°]. Se has 3 Ni at 2.47 Å and 1 Se at 2.54 Å.", "Formation energy: −0.232 eV per atom, from ferromagnetic fcc Ni (space group Fm-3m) and trigonal Se (space group P3_121).", "Magnetism: no moments. No lower state came from starting with parallel spins.", "Band gap (PBE): none, so it is a metal. The density of states at the Fermi level, averaged over about 0.1 eV, is 0.59 per eV per atom."]}, "run_times": {"this_calculation": ["VASP, PBE single point, 4 runs (12 atoms): from 39 s (108 k-points, light settings) to 75 s (108 k-points, spin-polarised, light settings) on 16 vCPUs (AMD EPYC), summing to 3.8 min.", "The learned potential PET-OMat, finite-difference Hessian to precondition DFT's relaxation (12 atoms): 12 s on 4 vCPUs (AMD EPYC).", "VASP, PBE relaxation (12 atoms, 5×5×5 k-mesh, 3 steps): 1.8 min on 16 vCPUs (AMD EPYC).", "VASP, PBE single point with band energies (12 atoms, 250 k-points, bands at 48 k-points): 2.0 min on 16 vCPUs (AMD EPYC).", "Together these used 2.1 vCPU-hours."]}}